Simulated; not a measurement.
{"formula": "Y2Sc3", "space_group": "I4/mmm", "property": "relaxed structure and formation energy", "method": {"name": "r²SCAN", "program": "dft", "known_error": "On alloys and other crystals with few anions or none in our tests, it missed measured formation enthalpies by 0.05 eV per atom and volumes by 1.5% on average. Its competing phases and elements may have used any of our builds. Put on one zero, their energies agreed within 0.13 meV per atom in nine of ten, but about one magnetic run in fifty ended in another state."}, "notes": ["A learned potential took the relaxation's first steps, and DFT finished it. No distortion of lower symmetry was looked for, except any that an order of spins or orbitals brings, so the crystal may be unstable against one.", "The hull is built from a list of measured and predicted phases of these elements, in the same method. Most of those were relaxed by a learned potential and then loosely by DFT, which in a few left the potential's cell as it was.", "In our tests the cohesive energies of 22 transition metals missed by 0.4 eV per atom on average, and a compound carries its elements' errors in proportion.", "The states at the Fermi level are averaged over about 0.1 eV.", "A label such as Sc1 counts that element's sites, in the structure's order.", "The formation energy is relative to hcp Y (ferromagnetic in r²SCAN, unlike the real metal; the moments lower that metal by about 40 meV per Y atom) and hcp Sc (ferromagnetic in r²SCAN, unlike the real metal; the moments lower that metal by about 40 meV per Sc atom).", "Our list of phases has no other structure of this formula, so none was compared.", "r²SCAN can give a metal moments that are too large, or that the real one lacks, and can choose the wrong order."], "caution": "Some of these results are doubtful; see the notes after them.", "structure": {"cell": {"a": 3.519, "c": 23.17}, "sites": [["Y", "4e", 0, 0, 0.1901], ["Sc", "2a", 0, 0, 0], ["Sc", "4e", 0, 0, 0.4123]], "relaxed_in": "r²SCAN", "before_relaxation": {"source": "a calculated one from the Alexandria database", "space_group": "I4/mmm", "cell": {"a": 3.41, "c": 23.636}, "sites": [["Y", "4e", 0, 0, 0.1942], ["Sc", "2a", 0, 0, 0], ["Sc", "4e", 0, 0, 0.4079]]}}, "values": {"formation_energy_eV_per_atom": 0.079, "energy_above_hull_meV_per_atom": 79, "cohesive_energy_eV_per_atom": 3.99, "band_gap_eV": 0.0, "states_at_fermi_level_per_eV_per_atom": 0.89, "unenhanced_sommerfeld_coefficient_mJ_per_K2_per_mol_of_atoms": 2.1, "density_g_per_cm3": 3.62, "volume_Å3_per_atom": 28.7, "magnetic_order": "antiferromagnetic", "kind_of_order_is_decided_in_this_method": true, "net_moment_μB_per_formula_unit": 0.0, "dimensions_of_bonding": 3, "is_polar": false, "nearest_neighbours_Å": {"Sc–Sc": 3.21, "Y–Sc": 3.44}, "neighbours": {"Y": "4 Sc at 3.44 Å and 8 Y (4 at 3.52 and 4 at 3.73 Å) [cuboctahedron]", "Sc1": "12 Sc (8 at 3.21 and 4 at 3.52 Å) [cuboctahedron]", "Sc2": "8 Sc (4 at 3.21 and 4 at 3.52 Å) and 4 Y at 3.44 Å [cuboctahedron]"}, "lowest_mixture_of_other_formulas": [{"formula": "Sc", "share_of_atoms": 0.6}, {"formula": "Y", "share_of_atoms": 0.4}], "energy_above_that_mixture_meV_per_atom": 79}, "notes_on_the_results": {"notes": ["Against the structure on which the magnetic orders were first compared, the lowest one's relaxation strains the crystal by up to 1.8% and shifts atoms by up to 0.14 Å."]}, "run_times": {"relaxation_and_ground_state": ["The learned potential PET-MAD, first guess at the structure, which DFT may not use (5 atoms): 8 s on 4 vCPUs (AMD EPYC).", "r²SCAN single point, 13 runs: from 8 s (5 atoms, 324 k-points, light settings) to 47 s (5 atoms, 784 k-points, spin-polarised) on 4 vCPUs (AMD EPYC), summing to 4.6 min.", "r²SCAN single point, 3 runs (spin-polarised): from 15 s (10 atoms, 392 k-points) to 45 s (10 atoms, 196 k-points, light settings) on 16 vCPUs (AMD EPYC), summing to 1.7 min.", "r²SCAN relaxation, 2 runs (5 atoms, 256 k-points, spin-polarised): 37 s (5 steps) and 1.8 min (15 steps) on 4 vCPUs (AMD EPYC).", "r²SCAN relaxation (10 atoms, 128 k-points, spin-polarised, 6 steps): 25 s on 16 vCPUs (AMD EPYC).", "r²SCAN single point, 3 runs (10 atoms, spin-polarised, light settings): from 28 s (200 k-points) to 68 s (196 k-points) on 16 vCPUs (AMD EPYC), summing to 2.3 min.", "r²SCAN single point with band energies (5 atoms, 784 k-points, bands at 157 k-points, spin-polarised): 23 s on 16 vCPUs (AMD EPYC).", "Together these used 1.8 vCPU-hours."]}}